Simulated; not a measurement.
{"formula": "CaAgScS3", "space_group": "P2_1/m", "property": "point defect", "of": {"defect": "Ag vacancy"}, "method": {"name": "r²SCAN supercell at one k-point, searched from several starting structures in PBEsol, corrected for its size, and set against HSE06's band edges", "program": "VASP 6.6.1, with our DFT code for the band edges and the permittivity, and pydefect 0.10.1 for the correction", "known_error": "This sort of defect wasn't checked systematically, but donors' levels deeper than 0.1 eV were 0.4 eV from measured ones on average, and anion vacancies' 0.6 eV, and localised holes were up to 0.8 eV too deep; formation energies were 0.5 eV off for Schottky and Frenkel pairs, nearly all in halides, and a like calculation of neutral oxygen vacancies was 0.8 eV off."}, "notes": ["Charges from +1 to −1 were calculated, in a supercell of 48 atoms whose images lie 10.0 Å apart. There, at one mean-value k-point, away from Γ, VASP relaxed eight defect structures with PBEsol, and then, with r²SCAN, the best at each charge that the defect held. A relaxation stops, often at its first step in the second functional, once it is predicted to gain under 4 meV more in the first or 8 meV in the second, and that gain is counted. One that runs out of steps may have up to 50 meV left. The size correction (after Kumagai and Oba) uses a static permittivity of 16 to 30 by axis.", "The remaining notes are on the crystal's structure and ground state.", "r²SCAN puts Cu's and Ag's filled d levels too high, so such a compound's gap is typically 0.6 to 1.1 eV too narrow, and can close."], "caution": "Some of these results are doubtful; see the notes after them.", "values": {"host_band_gap_eV": 1.56, "stable_charges": [0, -1], "further_charges_may_be_stable": true, "transition_levels": [{"charges": "0/-1", "above_valence_band_eV": 0.11, "below_conduction_band_eV": 1.45}], "formation_energy_with_fermi_level_at_valence_band_top_eV": {"0": 0.07, "-1": 0.18}, "formation_energy_with_fermi_level_in_mid_gap_eV": -0.6, "growth_for_these_energies": {"favours_the_defect": "most", "chemical_potentials_from_elements_at_0_K_eV": {"Ag": -0.19}, "in_equilibrium_with": ["the phases into which the crystal would decompose, in its place", "solid CaS from the Materials Project", "solid AgScS₂ from the Materials Project", "solid AgS₂ (structure by analogy)", "solid CaSc₂S₄ from the Materials Project"]}, "opposite_growth": {"chemical_potentials_from_elements_at_0_K_eV": {"Ag": 0.0}, "in_equilibrium_with": ["the phases into which the crystal would decompose, in its place", "elemental Ag"], "adds_to_formation_energy_eV": 0.19}, "unpaired_electrons": {"0": 1, "-1": 0}}, "structure": {"cell": {"a": 7.275, "b": 3.821, "c": 9.247, "beta": 106.5}, "sites": [["Ag", "2e", 0.112, 0.25, 0.0909], ["Ca", "2e", 0.26, 0.25, 0.7899], ["Sc", "2e", 0.6886, 0.25, 0.6536], ["S", "2e", 0.0659, 0.25, 0.3445], ["S", "2e", 0.567, 0.25, 0.3654], ["S", "2e", 0.6905, 0.25, 0.9583]], "relaxed_in": "r²SCAN", "starting_structure": "a calculated one from the Open Quantum Materials Database"}, "ground_state": {"method": "r²SCAN", "program": "our DFT code", "energy_above_hull_meV_per_atom": 80, "magnetic_order": "none"}, "notes_on_the_results": {"notes": ["Aligned by the mean electrostatic potential, HSE06's valence-band top lies 0.38 eV below r²SCAN's, and its conduction-band bottom 0.25 eV above r²SCAN's, whose gap is 0.93 eV with the supercell's settings. Unless it is said below, a deep level stays put while those edges move, so its depth changes by that edge's shift.", "At the level (0/−1) the hole is localised on a single Ag (one with 4 S neighbours). Its energy is taken from the orbital that it empties, in the distorted cell with that orbital filled, since r²SCAN would spread it out, and moves with the valence-band top from r²SCAN to HSE06. In our tests holes that spread this far over their neighbours came out 0.2 to 0.3 eV too deep in a cell of the usual size. So this acceptor may really be shallow. It isn't known whether the defect can turn positive, since no starting structure put a second hole into the first one's distortion.", "At a charge of −1, its 4 nearest S (at first 2.46 to 2.96 Å away) move by up to 0.1 Å outwards and 0.2 Å inwards, and its 2 nearest Ag (at first 2.75 Å away) move about 0.55 Å inwards. At a charge of 0 the defect has the localised hole. 36% of its orbital is on one Ag, with 45% in all on four S nearby. The Ag's 4 bonds to S, of 2.48 to 2.84 Å, change by between −0.13 and +0.60 Å. The Ag moves 0.71 Å relative to those neighbours.", "These energies put the crystal 80 meV per atom above its competing phases of other formulas, so it is taken as level with them, which narrows the chemical potentials' range or fixes them.", "These further numbers aren't settled. The distortion that traps the hole costs 0.61 eV, so that its light would peak at 0.84 eV.", "With the Fermi level less than 1.38 eV below the conduction-band bottom its energy is below zero, so it would form until it had pushed the Fermi level back. No growth is in equilibrium with so unstable a crystal. Its own atoms' chemical potentials are on average 0.08 eV higher than those that are used, and one element's may be many times that, which would shift the formation energies, but not the levels."]}, "run_times": {"this_property": ["Our DFT code, r²SCAN single point (12 atoms, 36 k-points): 8 s on 4 vCPUs (AMD EPYC).", "Our DFT code, HSE06 single point with band energies (12 atoms, 70 k-points, bands at 2 k-points): 2.1 min on 16 vCPUs (AMD EPYC).", "Our DFT code, r²SCAN single point with band energies (12 atoms, 80 k-points, bands at 4 k-points): 8 s on 4 vCPUs (AMD EPYC).", "Our DFT code, r²SCAN DFPT Γ-point phonons, permittivity and Born charges with their ground state (12 atoms, 96 k-points, further k-points of its own for the field's response): 1.7 min on 16 vCPUs (AMD EPYC).", "pydefect, finite-size charge corrections, 15 runs: 2 to 3 s each on 4 vCPUs (AMD EPYC), summing to 39 s.", "Its runs, timed or not, include those on the perfect crystal, and any on an element, but not those behind its hull of competing phases."]}}